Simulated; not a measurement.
{"material": "amorphous SiO₂/largely crystalline HfO₂ with an oxide layer of 75% Ta and 25% Ba", "family": "dipole layers between amorphous silica and largely crystalline hafnia", "design": {"dopant": "Ta", "codopant": "Ba", "share": 25}, "added_cations_1e14_per_cm2": {"Ba": 1.81, "Ta": 5.44}, "method": "Learned potentials made this structure. NEP89 quenched the two films, and PET-MAD relaxed them, and then, with every mass set to 25 u, melted the middle of the stack at 5000 K, held it at 3200 K for 4.5 ps, cooled it to 1400 K in 9 ps and then to 100 K, and relaxed it. r²SCAN at 500 eV (PAW, Γ point, dipole correction) then relaxed it for up to 12 steps, towards 0.12 eV/Å. Atoms tagged 0 stayed where the potentials put them, and those tagged 2 moved as one body. The undoped stacks' and crystalline oxides' values were calculated beforehand in the DFT code, with the same PAW files. A threshold shift is the vacuum step of a blank, which is the same stack with a layer of HfO₂, less this stack's.", "check_against_measurements": "This method missed its check: for six elements, differences between mean shifts were 0.32 V off, where 0.25 was allowed and predicting no change gives 0.44. That supports a large change's direction, and not its size. The other quantities are unchecked. No measured shift was compared for Ba.", "limits": "There is no silicon channel, gate metal or fixed charge, and the layer was put at the interface by hand. The potentials have no explicit long-range electrostatics. PET-MAD's energies favour large dipoles more than r²SCAN's do, so it probably exaggerates differences between layers. The slab's free faces can set its gap. The melt's height is fixed by an assumed volume for each oxide, which the added thickness mostly repeats.", "note": "This is one small glass. Its step scatters from glass to glass by 0.6 to 1.2 V, depending on the layer, so only the mean of many is a prediction. A state's shares are as the DFT code divides it among the atoms, and another division would give other shares.", "zero_of_the_shifts": "The blank only adds HfO₂ to HfO₂, which should shift nothing, yet its vacuum step lies 0.26 ± 0.05 V from that of the stack with no layer, for an unknown cause. So the zero of these shifts is unsure by about that much, and those from the blank were mostly more negative than the measured ones.", "threshold_shift_of_all_cells_V": {"mean": -0.51, "standard_error": 0.082, "cells": 127, "mean_from_the_stack_with_no_layer": -0.246}, "r2SCAN": {"vacuum_step_hafnia_less_silica_eV": -0.536, "slab_gap_eV": 4.063, "highest_filled_state_shares": {"O": 0.95, "Si": 0.0, "Hf": 0.05, "Ta": 0.0, "Ba": 0.0}, "lowest_empty_state_shares": {"O": 0.37, "Si": 0.01, "Hf": 0.1, "Ta": 0.52, "Ba": 0.0}, "threshold_shift_V": -1.082, "largest_force_left_eV_per_angstrom": 0.193, "dopants": {"Ba": {"effective_coordination_number": 6.68, "oxygen_bond_angstrom": 2.761, "share_of_its_oxygens_on_Si": 0.33, "share_of_its_oxygens_on_Hf": 0.47}, "Ta": {"effective_coordination_number": 4.86, "oxygen_bond_angstrom": 1.934, "share_of_its_oxygens_on_Si": 0.32, "share_of_its_oxygens_on_Hf": 0.4}}, "Si_O_Si_bridges": 43, "oxygens_on_one_Si": 10, "O_O_bonds": 0}, "structure_from_the_learned_potentials": {"cell_angstrom": [10.5, 10.5, 30.0], "elements": "O O O O O O Si Si O Si Si O Si Si O O O Si O O O O O Si O Si O O O O O O Si O O Si Si Si O Si O O O O Si O O O Si O O Si Si Si O Si O O O Si O Si O O O Si O O O Si O O O Hf O Hf O O Hf O O O O O Hf Hf O O O O O O Hf O Hf O O O O Hf O O O O O O Hf Hf Hf Hf O O Hf O O O Hf Hf O O O Hf O O O Hf Hf Hf O Hf O O O Hf Hf O O Hf O O O O O Hf O O O Ta Ta O O O O O O O O O Ta O Ta Ba O O Ta Ba Ta O O", "tags": "0100101101011100000011111000011001011101100101010000111000100011111111112112211222121222121121121111222111121211222221222121222221211211121121111111111111111111111111111", "positions_angstrom": [[6.141, 8.973, 7.551], [10.168, 4.363, 11.153], [9.391, 1.949, 9.311], [10.166, 5.298, 6.505], [0.849, 7.768, 10.13], [6.963, 2.756, 8.664], [8.331, 3.189, 9.374], [2.052, 9.056, 13.214], [1.742, 6.793, 5.733], [4.237, 8.7, 10.832], [8.683, 5.002, 7.111], [9.082, 0.553, 11.374], [8.87, 3.915, 11.988], [10.395, 1.664, 17.017], [5.403, 3.307, 6.706], [3.148, 7.397, 7.91], [1.824, 9.548, 8.234], [3.17, 6.574, 6.505], [3.683, 3.306, 8.683], [4.172, 9.455, 9.3], [5.432, 9.116, 11.873], [9.176, 2.71, 13.028], [6.842, 6.149, 10.714], [3.425, 3.684, 10.268], [4.439, 7.128, 10.46], [0.199, 6.823, 6.255], [8.494, 9.266, 6.827], [4.538, 7.1, 5.777], [6.724, 8.22, 5.256], [3.146, 2.46, 11.312], [1.643, 5.232, 19.033], [7.877, 6.436, 6.89], [0.592, 8.653, 8.821], [2.121, 4.682, 10.32], [10.077, 9.801, 9.304], [9.048, 0.425, 9.764], [0.186, 7.637, 11.595], [6.109, 8.755, 13.333], [7.638, 0.006, 9.065], [7.768, 6.563, 11.979], [2.99, 2.43, 14.071], [3.407, 5.007, 6.757], [8.854, 4.558, 8.684], [0.967, 6.361, 12.208], [5.357, 8.448, 6.194], [9.09, 7.362, 11.493], [4.016, 9.436, 6.536], [10.079, 0.722, 18.292], [8.147, 7.855, 6.045], [7.968, 3.675, 6.426], [6.979, 1.038, 6.718], [7.304, 10.127, 7.539], [2.212, 2.514, 12.665], [5.346, 5.825, 10.153], [7.099, 10.005, 13.603], [4.506, 4.257, 7.672], [0.11, 7.644, 7.657], [5.345, 5.358, 8.586], [6.971, 7.389, 13.083], [3.329, 9.028, 7.984], [9.567, 7.525, 5.277], [6.842, 2.643, 7.054], [7.83, 3.4, 10.894], [9.65, 0.296, 13.833], [2.959, 8.887, 11.846], [9.883, 1.249, 12.596], [4.683, 4.529, 10.885], [3.501, 8.699, 16.965], [8.23, 5.18, 12.776], [1.136, 4.899, 11.58], [0.547, 8.852, 12.583], [0.94, 1.558, 12.311], [10.391, 3.508, 24.742], [3.408, 8.954, 19.237], [10.454, 0.233, 21.004], [10.39, 10.198, 23.217], [5.14, 9.08, 22.93], [6.952, 5.236, 21.132], [5.162, 6.398, 20.531], [5.139, 6.358, 22.731], [5.14, 3.828, 22.921], [6.888, 3.509, 24.74], [7.181, 0.823, 18.726], [8.64, 9.084, 22.924], [5.105, 1.182, 20.586], [6.89, 4.947, 23.211], [10.392, 6.314, 24.682], [10.388, 1.065, 24.694], [7.062, 3.146, 17.657], [1.639, 9.078, 22.925], [10.404, 5.234, 21.037], [3.338, 5.155, 21.023], [1.639, 7.606, 24.314], [3.445, 10.335, 21.089], [3.289, 3.798, 19.372], [8.641, 3.833, 22.928], [4.692, 2.263, 18.738], [10.312, 3.279, 17.319], [8.674, 9.538, 19.662], [6.742, 9.183, 19.173], [5.148, 1.107, 22.733], [8.64, 6.361, 22.728], [3.387, 8.754, 24.744], [6.746, 10.353, 21.11], [1.923, 10.365, 19.082], [9.535, 6.046, 15.905], [7.112, 3.904, 19.591], [1.64, 2.359, 24.319], [8.784, 6.691, 20.592], [5.139, 7.608, 24.317], [10.452, 7.818, 20.712], [3.485, 2.411, 20.886], [10.392, 4.945, 23.211], [3.39, 6.312, 24.686], [1.644, 6.356, 22.728], [10.388, 8.756, 24.741], [3.39, 10.193, 23.216], [0.098, 9.279, 18.951], [6.889, 6.315, 24.685], [6.89, 8.757, 24.743], [8.641, 1.113, 22.733], [1.806, 1.118, 20.659], [1.642, 3.826, 22.924], [9.389, 7.597, 18.294], [3.391, 3.506, 24.741], [3.391, 4.944, 23.211], [8.639, 7.611, 24.313], [5.141, 2.361, 24.315], [3.392, 1.064, 24.686], [8.491, 0.944, 20.477], [1.636, 1.106, 22.736], [1.703, 7.834, 18.919], [6.931, 8.669, 17.263], [6.89, 10.199, 23.218], [10.392, 4.056, 19.196], [1.379, 2.764, 19.643], [2.791, 3.623, 17.26], [8.64, 2.36, 24.32], [0.789, 9.208, 16.82], [6.845, 6.334, 16.431], [6.894, 1.066, 24.693], [9.003, 2.831, 19.952], [6.698, 2.41, 20.819], [1.65, 6.586, 20.581], [1.349, 1.301, 16.267], [2.238, 8.189, 14.604], [3.752, 0.647, 16.483], [2.264, 9.842, 15.923], [8.25, 10.449, 15.071], [1.636, 4.028, 12.829], [9.134, 1.45, 15.987], [6.932, 7.593, 20.44], [4.203, 6.119, 16.229], [2.235, 10.458, 14.018], [8.626, 5.268, 19.08], [8.861, 8.768, 15.507], [3.489, 7.649, 20.772], [5.108, 2.797, 15.983], [3.294, 2.402, 15.955], [5.195, 4.803, 19.276], [5.994, 1.63, 17.432], [1.653, 6.325, 16.518], [4.993, 10.241, 19.013], [5.311, 8.396, 14.718], [8.472, 7.322, 16.692], [8.034, 4.032, 15.483], [5.186, 7.552, 16.531], [6.688, 0.615, 15.961], [5.034, 7.591, 18.68]]}, "structure_after_r2SCAN": {"cell_angstrom": [10.5, 10.5, 30.0], "elements": "O O O O O O Si Si O Si Si O Si Si O O O Si O O O O O Si O Si O O O O O O Si O O Si Si Si O Si O O O O Si O O O Si O O Si Si Si O Si O O O Si O Si O O O Si O O O Si O O O Hf O Hf O O Hf O O O O O Hf Hf O O O O O O Hf O Hf O O O O Hf O O O O O O Hf Hf Hf Hf O O Hf O O O Hf Hf O O O Hf O O O Hf Hf Hf O Hf O O O Hf Hf O O Hf O O O O O Hf O O O Ta Ta O O O O O O O O O Ta O Ta Ba O O Ta Ba Ta O O", "tags": "0100101101011100000011111000011001011101100101010000111000100011111111112112211222121222121121121111222111121211222221222121222221211211121121111111111111111111111111111", "positions_angstrom": [[6.141, 8.973, 7.551], [10.217, 4.291, 11.083], [9.391, 1.949, 9.311], [10.166, 5.298, 6.505], [0.85, 7.738, 10.107], [6.963, 2.756, 8.664], [8.334, 3.184, 9.373], [2.144, 8.975, 13.123], [1.742, 6.793, 5.733], [4.319, 8.688, 10.791], [8.683, 5.002, 7.111], [9.091, 0.518, 11.373], [8.94, 3.852, 11.957], [10.663, 1.37, 16.968], [5.403, 3.307, 6.706], [3.148, 7.397, 7.91], [1.824, 9.548, 8.234], [3.17, 6.574, 6.505], [3.683, 3.306, 8.683], [4.172, 9.455, 9.3], [5.499, 9.19, 11.798], [9.259, 2.655, 12.996], [6.966, 6.019, 10.594], [3.458, 3.685, 10.263], [4.59, 7.126, 10.448], [0.199, 6.823, 6.255], [8.494, 9.266, 6.827], [4.538, 7.1, 5.777], [6.724, 8.22, 5.256], [3.149, 2.426, 11.236], [1.933, 5.038, 18.754], [7.877, 6.436, 6.89], [0.592, 8.653, 8.821], [2.182, 4.711, 10.327], [10.077, 9.801, 9.304], [9.051, 0.423, 9.77], [0.203, 7.607, 11.582], [6.215, 8.688, 13.187], [7.638, 0.006, 9.065], [7.818, 6.47, 11.899], [3.115, 2.365, 13.934], [3.407, 5.007, 6.757], [8.854, 4.558, 8.684], [0.952, 6.312, 12.194], [5.357, 8.448, 6.194], [9.105, 7.35, 11.473], [4.016, 9.436, 6.536], [10.502, 0.608, 18.393], [8.147, 7.855, 6.045], [7.968, 3.675, 6.426], [6.979, 1.038, 6.718], [7.304, 10.127, 7.539], [2.235, 2.444, 12.596], [5.423, 5.783, 10.15], [7.394, 9.715, 13.488], [4.506, 4.257, 7.672], [0.11, 7.644, 7.657], [5.345, 5.358, 8.586], [6.846, 7.216, 12.9], [3.329, 9.028, 7.984], [9.567, 7.525, 5.277], [6.842, 2.643, 7.054], [7.856, 3.35, 10.901], [9.717, 0.249, 13.865], [3.014, 8.801, 11.751], [9.919, 1.157, 12.609], [4.73, 4.505, 10.885], [3.747, 8.484, 16.752], [8.324, 5.132, 12.733], [1.157, 4.859, 11.56], [0.616, 8.829, 12.535], [0.978, 1.464, 12.278], [10.732, 3.238, 24.432], [3.77, 8.757, 18.943], [10.813, -0.096, 20.767], [10.73, 9.928, 22.906], [5.48, 8.81, 22.619], [7.298, 5.009, 20.834], [5.549, 6.174, 20.249], [5.479, 6.088, 22.42], [5.481, 3.559, 22.61], [7.228, 3.239, 24.429], [7.532, 0.589, 18.413], [8.98, 8.814, 22.613], [5.417, 0.962, 20.313], [7.23, 4.677, 22.9], [10.732, 6.044, 24.371], [10.728, 0.795, 24.383], [7.221, 2.836, 17.459], [1.979, 8.809, 22.614], [10.723, 4.991, 20.738], [3.653, 4.919, 20.743], [1.979, 7.336, 24.003], [3.797, 10.074, 20.749], [3.583, 3.579, 19.147], [8.981, 3.564, 22.617], [4.883, 2.062, 18.496], [10.49, 2.99, 17.08], [9.017, 9.285, 19.365], [7.133, 8.991, 18.795], [5.488, 0.838, 22.422], [8.98, 6.091, 22.417], [3.727, 8.484, 24.433], [7.063, 10.092, 20.75], [2.304, 10.148, 18.748], [9.811, 5.637, 15.681], [7.435, 3.654, 19.301], [1.98, 2.09, 24.008], [9.101, 6.435, 20.303], [5.479, 7.338, 24.006], [10.773, 7.555, 20.424], [3.782, 2.166, 20.664], [10.732, 4.675, 22.9], [3.73, 6.042, 24.375], [1.984, 6.086, 22.417], [10.728, 8.486, 24.43], [3.73, 9.923, 22.905], [0.441, 9.006, 18.748], [7.229, 6.045, 24.374], [7.23, 8.487, 24.432], [8.981, 0.843, 22.422], [2.107, 0.877, 20.337], [1.982, 3.556, 22.613], [9.738, 7.371, 17.964], [3.731, 3.236, 24.43], [3.731, 4.674, 22.9], [8.979, 7.341, 24.002], [5.482, 2.091, 24.004], [3.732, 0.794, 24.374], [8.859, 0.712, 20.159], [1.976, 0.836, 22.425], [2.068, 7.632, 18.688], [7.476, 8.753, 16.75], [7.23, 9.929, 22.907], [10.696, 3.843, 18.92], [1.692, 2.58, 19.419], [3.023, 3.494, 17.035], [8.98, 2.09, 24.009], [0.991, 9.041, 16.654], [7.11, 6.254, 16.166], [7.234, 0.796, 24.382], [9.312, 2.638, 19.729], [7.006, 2.17, 20.525], [1.999, 6.35, 20.302], [1.612, 1.09, 16.193], [2.389, 8.053, 14.451], [4.039, 0.471, 16.308], [2.494, 9.673, 15.805], [8.414, 10.028, 15.103], [1.637, 3.951, 12.792], [9.365, 0.805, 16.182], [7.281, 7.368, 20.079], [4.459, 5.958, 15.84], [2.395, 10.357, 13.934], [8.933, 5.035, 18.761], [9.287, 8.3, 15.017], [3.895, 7.391, 20.425], [5.319, 2.61, 15.791], [3.52, 2.234, 15.784], [5.512, 4.613, 18.998], [6.141, 1.262, 17.216], [1.918, 6.074, 16.233], [5.357, 10.1, 18.577], [5.388, 8.397, 14.561], [8.857, 7.042, 16.343], [8.098, 3.688, 15.335], [5.438, 7.356, 16.235], [6.867, 0.551, 15.624], [5.492, 7.473, 18.291]]}, "run_times": ["melt and quench of 2 cells with the learned potential PET-MAD, 64 runs (169 atoms): 2,035 to 5,130 s each on 4 vCPUs (AMD EPYC, Intel Xeon).", "r²SCAN relaxation, 128 runs (169 atoms): 124 to 1,449 s each on 16 vCPUs (AMD EPYC, Intel Xeon).", "HSE06 single point, 4 runs (169 atoms): 440 to 736 s each on 16 vCPUs (AMD EPYC, Intel Xeon)."]}